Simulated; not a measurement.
{"formula": "MgAg4Au", "space_group": "C2/m", "property": "electric field gradients and quadrupole couplings", "method": {"name": "r²SCAN", "program": "dft", "known_error": "These runs use's own PAW data, which differ from the ground state's."}, "notes": ["The gradients are for atoms at rest. Vzz is the tensor's principal value of largest size. A coupling is the size of eQVzz/h, for the isotope's tabulated quadrupole moment Q (Stone, IAEA, INDC(NDS)-0833, 2021). A site's number counts its element's sites in the structure's order.", "Spin–orbit coupling is left out, which can move the gradients at and beside Au. In our tests it moved some heavy elements' by next to nothing, and Bi's in Bi₂Se₃ by over half."], "caution": "Some of these results are doubtful; see the notes after them.", "values": {"sites": {"Mg": {"Vzz_1e21_V_per_m2": -0.26, "asymmetry": 0.69, "isotope": "25Mg", "quadrupole_coupling_size_MHz": 1.24, "highest_NQR_line_MHz": 0.345}, "Ag1": {"Vzz_1e21_V_per_m2": 2.71, "asymmetry": 0.49}, "Ag2": {"Vzz_1e21_V_per_m2": -2.68, "asymmetry": 0.06}, "Au": {"Vzz_1e21_V_per_m2": 6.97, "asymmetry": 0.1, "Vzz_axis": "along c (towards a neighbouring Mg)", "isotope": "197Au", "quadrupole_coupling_size_MHz": 92.2, "highest_NQR_line_MHz": 46.2}}}, "structure": {"cell": {"a": 9.196, "b": 4.147, "c": 5.752, "beta": 108.12}, "sites": [["Mg", "2a", 0, 0, 0], ["Ag", "4i", 0.3344, 0, 0.1668], ["Ag", "4i", 0.3331, 0, 0.6685], ["Au", "2c", 0, 0, 0.5]], "relaxed_in": "r²SCAN", "starting_structure": "a calculated one from the Alexandria database"}, "ground_state": {"method": "r²SCAN", "program": "dft", "energy_above_hull_meV_per_atom": 58, "magnetic_order": "none"}, "notes_on_the_results": {"notes": ["By Löwdin's projections in the DFT code, Au's d orbitals hold 9.81 electrons, and dxy + dx²−y² − (dxz + dyz)/2 − dz² is 0.00, with z along the axis of Vzz. These counts move charge from anions to cations, so they compare only between sites with like neighbours, and to about 0.03 electron. A positive imbalance makes Vzz more positive, but uneven p orbitals, which aren't counted, often outweigh it.", "The gradient at Au is less sure than the known error says. Those of linear gold(I) were 11 to 38% too small, and those of square-planar gold(III) up to 1.9 mm/s off, most of all where the measured one is near zero.", "At Mg, Ag1 and Ag2, a coarser mesh of k-points may change the gradient by up to a quarter, or by 0.04 × 10²¹ V/m² where it is small."]}, "run_times": {"this_property": ["r²SCAN single point with electric field gradients (6 atoms, 3,840 k-points): 66 s on 16 vCPUs (Intel Xeon).", "r²SCAN single point with electric field gradients on a coarser k-mesh as a check (6 atoms, 1,944 k-points): 1.8 min on 4 vCPUs (Intel Xeon).", "r²SCAN single point (6 atoms, 972 k-points): 44 s on 4 vCPUs (AMD EPYC).", "Together these used 28 vCPU-minutes."]}}